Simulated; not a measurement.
{"formula": "Cs3Sb2Br9", "space_group": "P-3m1", "property": "relaxed structure and ground state", "method": {"name": "r²SCAN+D3", "program": "dft", "in_general": "The crystal is relaxed with density functional theory in a plane-wave PAW code, using r²SCAN+D3, with spin. That is r²SCAN, a meta-GGA functional, with the D3(BJ) correction for dispersion forces. DFT starts from a learned potential's guess (PET-MAD or PET-OMat) where that lies near the starting structure, and from the starting structure too where the guess goes far. A few collinear magnetic orders are tried wherever a moment survives, and the relaxation keeps the starting symmetry unless such an order lowers it. All this is at 0 K, for perfectly ordered crystals, without zero-point energy, spin–orbit coupling or a Hubbard U. D3 adds an attraction between pairs of atoms, whose strength goes by their elements and their numbers of neighbours. It is used with Becke–Johnson damping and without its three-body term. D4 has one, but its pair terms differ too, since they depend on charges and have other fitted numbers. In the binding between layers, chains or molecules, that difference outweighed the triples in about half of 38 crystals that we compared. For some elements the pairs' strength can change abruptly with the number of neighbours, which put steps of up to 75 meV per atom in the energies of their measured crystals as we scaled the cells. Such steps turned up with Cr, Mn, Fe, Co, Ni, Ge, Mo, Tc, Ru, Pd, In, Sn, W, Re, Tl and Pb, though seldom with some of them."}, "values": {"volume_Å3_per_atom": 37.22, "density_g_per_cm3": 4.34, "formation_energy_eV_per_atom": -1.35, "band_gap_eV": 2.07, "least_direct_gap_eV": 2.07, "magnetic_order": "none"}, "structure": {"cell": {"a": 7.873, "c": 9.709}, "sites": [["Cs", "1a", 0, 0, 0], ["Cs", "2d", "1/3", "2/3", 0.3305], ["Sb", "2d", "1/3", "2/3", 0.8097], ["Br", "3e", 0.5, 0, 0], ["Br", "6i", 0.1687, 0.8313, 0.6613]], "relaxed_in": "r²SCAN+D3", "starting_structure": "a measured one from the Crystallography Open Database", "before_relaxation": {"space_group": "P-3m1", "cell": {"a": 7.93, "c": 9.716}, "sites": [["Cs", "1a", 0, 0, 0], ["Cs", "2d", "1/3", "2/3", 0.315], ["Sb", "2d", "1/3", "2/3", 0.82], ["Br", "3e", 0.5, 0, 0], ["Br", "6i", 0.163, 0.837, 0.655]]}}, "measured": ["Measured at an unlisted temperature: a = 7.930 Å and c = 9.716 Å (Izvestiya Akademii Nauk SSSR, Neorganicheskie Materialy 29, 410, 1993; COD 1537138). The relaxed volume is 1.5% smaller. In the measured cell, the relaxed fractional coordinates put every atom within 0.16 Å of its measured place."], "notes_on_the_results": {"notes": ["Relaxed Cs₃Sb₂Br₉: space group P-3m1, 14 atoms in the primitive cell, 37.22 Å³ per atom, 4.34 g/cm³", "Neighbours: Cs1 has 12 Br (6 at 3.94 and 6 at 4.01 Å) [CsBr₁₂ cuboctahedron]. Cs2 has 12 Br (3 at 3.92, 3 at 3.93 and 6 at 3.94 Å) [CsBr₁₂ cuboctahedron]. Sb has 6 Br (3 at 2.67 and 3 at 2.93 Å) [SbBr₆ octahedron, angles 84 to 94°]. Br1 has 2 Sb at 2.93 Å (180° apart) and 4 Cs (2 at 3.93 and 2 at 3.94 Å). Br2 has 1 Sb at 2.67 Å and 4 Cs (1 at 3.92, 2 at 3.94 and 1 at 4.01 Å).", "DFT ends in this structure both from the starting structure and from a learned potential's guess.", "Formation energy: −1.350 eV per atom, from bcc Cs (space group Im-3m), rhombohedral Sb (space group R-3m) and solid Br₂ (space group Cmce).", "Magnetism: no moments survive from a start with parallel spins.", "Band gap (r²SCAN+D3): 2.07 eV, direct, at Γ."]}, "run_times": {"this_calculation": ["r²SCAN+D3 single point, 2 runs (14 atoms, 18 k-points, spin-polarised): 11 s each on 4 vCPUs (AMD EPYC).", "r²SCAN+D3 relaxation, 2 runs (14 atoms, 18 k-points): 15 s (7 steps) and 42 s (5 steps) on 4 vCPUs.", "r²SCAN+D3 relaxation (14 atoms, 100 k-points, 2 steps): 11 s on 16 vCPUs (AMD EPYC).", "r²SCAN+D3 single point with band energies (14 atoms, 18 k-points, bands at 44 k-points): 6 s on 16 vCPUs (AMD EPYC).", "r²SCAN+D3 single point with band energies, 2 runs (14 atoms, 18 k-points): 8 s (bands at 12 k-points) and 9 s (bands at 16 k-points) on 4 vCPUs (AMD EPYC).", "s-dftd3, D3 dispersion energies at several volumes (14 atoms): 2 s on 4 vCPUs (AMD EPYC).", "Together these used 11 vCPU-minutes."]}}